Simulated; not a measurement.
{"formula": "CePS4", "space_group": "I4_1/acd", "property": "band gap", "method": {"name": "HSE06, without phonons or spin–orbit coupling", "program": "dft", "known_error": "We have no test on such magnets, and in our tests on 44 magnetic insulators of 3d metals HSE06 missed the measured gap by 0.7 eV on average."}, "notes": ["Whether the gap is direct is judged in the zone of the magnetic cell, which is twice as large as the crystal's primitive cell and folds its bands.", "The remaining notes are on the crystal's structure and ground state.", "r²SCAN leaves the 4f electron of trivalent Ce at the Fermi level, which can make an insulator a metal. A partly filled 4f shell has several states in r²SCAN, and a calculation can end in one that is up to 0.1 eV per atom above the lowest.", "r²SCAN can choose the wrong magnetic order, or give one to a crystal that really has none."], "caution": "The crystal's structure or ground state is in some doubt; see the notes after the results.", "values": {"band_gap_eV": 3.46, "gap_type": "indirect, but nearly direct", "least_direct_gap_eV": 3.48}, "structure": {"origin_choice": 2, "cell": {"a": 11.044, "c": 19.434}, "sites": [["Ce", "8a", 0, 0.25, 0.375], ["Ce", "8b", 0, 0.25, 0.125], ["P", "16e", 0.036, 0, 0.25], ["S", "32g", 0.068, 0.0022, 0.8367], ["S", "32g", 0.0945, 0.1143, 0.0021]], "relaxed_in": "r²SCAN", "starting_structure": "a calculated one from the Materials Project"}, "ground_state": {"method": "r²SCAN", "program": "dft", "energy_above_hull_meV_per_atom": 0, "band_gap_eV": 0.95, "magnetic_order": "antiferromagnetic"}, "notes_on_the_results": {"notes": ["The remaining notes are on the crystal's structure and ground state.", "Learned potentials relaxed some other structures of this formula and put them higher, and DFT didn't calculate them, so one may still be lower."]}, "run_times": {"this_property": ["HSE06 single point with band energies, with its SCF unconverged (96 atoms, 4 k-points, bands at 1 k-point, spin-polarised): 25 min on 32 vCPUs (AMD EPYC).", "HSE06 single point with band energies (96 atoms, 4 k-points, bands at 1 k-point, spin-polarised): 5.3 h on 32 vCPUs (Intel Xeon).", "Together these used 185 vCPU-hours."]}}